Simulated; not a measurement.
{"material": "amorphous Si₃N₄", "defect": "P in place of N", "method": "These results are calculated by density functional theory, in the hybrid HSE06 unless a key names another functional. The film is modelled by 6 periodic cells, with no surface, which were chosen from 32 for a low energy, a wide gap and few dangling bonds. First learned NEP potentials quenched them from the melt at about 20 K/ps and a chosen density, with springs against gas molecules, and the learned PET-MAD-S 1.6 annealed those. r²SCAN then aged each by keeping whichever of over 100 local disturbances lowered it, and r²SCAN+rVV10 relaxed it to zero stress. Plain r²SCAN then relaxed its atoms once more. Each site is a random N atom of a cell. The film only relaxes about the defect, and isn't melted or annealed with it, so an impurity that was there during growth may be bonded otherwise. Our plane-wave PAW DFT code relaxed each charge at fixed volume and spin, first in r²SCAN (500 eV) from distorted starts and from the neighbouring charges' structures, and then in HSE06 (450 eV) from the best of those, at Γ. Spin–orbit coupling and zero-point motion are left out. Charged cells have Kumagai and Oba's correction, and vertical levels that of Gake et al., both in our own code, with the film's dielectric constants from perturbation theory in r²SCAN, at Γ in one to three of its cells.", "known_error": "In our tests, mostly on vacancies, H and main-group guests in oxides and nitrides, a site's thermodynamic level in HSE06 moved by 0.05 eV in VASP at the same structures (root mean square), by 0.2 in a cell four times as large, and by 0.2 with 60% more starts, which moved a mean of six sites by 0.1. Most hardly moved, and a few by 1 eV or more. Those starts moved HSE06's vertical levels by 0.4 eV, and formation energies in both HSE06 and r²SCAN by 0.2, apart from two sites in Si₃N₄. Where we compared them, HSE06's gaps of such cells lay from about 1.5 eV under measured ones (SiO₂ and AlN) to about 1 over (Nb₂O₅), so whether a level near an edge is in a real film's gap isn't settled.", "check_against_measurements": "We found no measured level of an identified defect in an amorphous nitride. In HSE06, eleven vertical levels in amorphous oxides were 0.9 eV from measured absorption, photoemission and detrapping energies (root mean square), which misses our bar of 0.6, though an absorption also has the attraction that these leave out. The error in a change was 1.2 eV, against 2.1 for predicting none. HSE06's thermodynamic levels in two silicate glasses failed against redox potentials in melts: under 80% of pairs were in order, and changes were worse than predicting none. A melt compensates each charge and these cells don't, and the errors follow the defect's charge, by about 1 eV for each unit.", "warnings": ["Some of these results are doubtful; see the notes after them."], "definitions": "A level is the Fermi level at which two relaxed charges are equal in energy, whatever barrier lies between them. A vertical level keeps the atoms of its first charge, and has no attraction between electron and hole. Each method's edges are its own highest filled and lowest empty levels of the same cell with nothing added. They can be tail states, and they and the film's own traps can lie on the miscoordinated atoms that a fast quench leaves. U is the level at which a charge gains an electron less that at which it loses one. It is given only at sites where every carrier is on or beside the defect, so its mean needn't be the difference of the mean levels. A carrier counts as spread if under about half of it lies in a sphere of 15 atoms' volume. So small a cell can't hold a shallow, hydrogen-like state. A state with no unpaired electron is spin-restricted. Each method has its own state of each charge, which is the lowest that it found, except that one with a spread carrier has to be 0.7 eV lower to count, and one with a carrier trapped elsewhere 0.5 eV. Charges that weren't tried can be lower, as the film itself can trap further carriers. A bond is any contact within 0.45 Å of the covalent radii's sum that no third atom bridges at over 80°. Formation energies have the Fermi level at the method's own valence edge, and exchange atoms with black P and N₂ molecules. They leave out what the glass itself gained, where undoing the defect shows a gain. An atom's spin or share is that in its Voronoi cell.", "charges_tried": ["+1", "0", "−1"], "site": "5 of 6", "place_angstrom": [3.01, 10.22, 1.38], "bonds_of_the_N_that_was_there_in_r2scan": "Si at 1.74, Si at 1.77, Si at 1.80 Å", "the_host_cells_atoms_by_number_of_bonds_in_r2scan": {"N": {"3": 62, "4": 2}, "Si": {"4": 46, "5": 2}}, "structure_before_relaxing_made_from_the_r2scan_host": {"lattice_angstrom": [[10.525, -0.231, 0.111], [-0.231, 10.888, -0.115], [0.111, -0.115, 10.634]], "positions_angstrom": {"N1": [6.14, 2.13, 5.63], "N2": [4.15, 8.65, 9.41], "N3": [0.0, 9.87, 6.11], "N4": [9.1, 1.1, 1.69], "N5": [2.66, 4.14, 2.03], "N6": [0.7, 3.73, 5.88], "N7": [0.6, 5.98, 2.21], "N8": [2.1, 9.37, 7.78], "N9": [10.3, 8.04, 4.06], "N10": [5.44, 8.87, 4.57], "N11": [0.12, 5.37, 7.87], "N12": [2.52, 6.54, 8.42], "N13": [10.25, 6.74, 10.46], "N14": [2.95, 8.1, 3.12], "N15": [2.86, 10.4, 5.28], "N16": [4.92, 2.4, 8.09], "N17": [0.61, 7.28, 6.35], "N18": [9.26, -0.08, 9.71], "N19": [9.66, 2.34, 9.97], "N20": [4.09, 3.38, 10.2], "N21": [3.93, 6.18, 0.25], "N22": [1.98, 7.76, 0.43], "N23": [7.97, 9.68, 3.12], "N24": [8.22, 8.2, 5.68], "N25": [0.35, 0.19, 3.72], "N26": [6.12, 10.61, 1.55], "N27": [1.26, 1.12, 6.49], "N28": [5.15, 4.62, 6.05], "N29": [10.47, 2.83, 3.38], "N30": [7.03, 5.16, 3.85], "N31": [1.1, 1.26, 0.99], "N32": [8.49, 5.02, 9.68], "N33": [3.44, 2.35, 5.84], "N34": [2.41, 1.85, 3.49], "N35": [1.78, 5.57, 4.56], "N36": [8.13, 8.81, 0.47], "N37": [6.83, 9.54, 8.66], "N38": [6.42, 5.4, 0.99], "N39": [5.69, 7.95, 1.97], "N40": [5.95, 7.3, 7.39], "N41": [8.55, 3.98, 1.61], "N42": [3.24, 7.78, 5.89], "N43": [8.38, 3.35, 5.62], "N44": [6.32, 7.19, 10.03], "N45": [8.67, 6.76, 2.26], "N46": [4.72, 10.14, 7.23], "N47": [7.15, 2.58, 10.06], "N48": [4.84, 0.74, 3.73], "N49": [4.03, 1.66, 1.36], "N50": [7.44, 1.88, 3.26], "N51": [3.21, 0.65, 9.47], "N52": [7.64, 5.71, 6.67], "N53": [7.04, 10.66, 5.75], "N54": [5.97, 4.81, 8.76], "N55": [2.23, 3.36, 8.13], "N56": [9.67, 5.49, 4.77], "N57": [7.55, 1.21, 7.78], "N58": [4.93, 3.42, 3.47], "N59": [4.44, 6.27, 3.86], "N60": [1.66, 4.91, 10.36], "N61": [8.75, 7.65, 8.43], "N62": [0.15, 9.09, 1.59], "N63": [9.34, 1.27, 5.51], "Si64": [6.0, 5.54, 7.22], "Si65": [1.6, 10.38, 6.49], "Si66": [8.34, 9.19, 9.41], "Si67": [9.95, 9.41, 3.14], "Si68": [3.11, 4.68, 0.42], "Si69": [2.07, 8.8, 1.75], "Si70": [3.39, 1.04, 4.69], "Si71": [2.76, 0.76, 0.57], "Si72": [5.68, 3.25, 9.38], "Si73": [6.94, 5.61, 9.91], "Si74": [6.44, 10.62, 7.35], "Si75": [1.4, 4.75, 3.05], "Si76": [4.68, 0.23, 2.08], "Si77": [8.56, 3.54, 10.53], "Si78": [7.62, 5.35, 2.2], "Si79": [7.73, 0.42, 2.46], "Si80": [8.31, 1.43, 9.26], "Si81": [0.03, 0.45, 5.46], "Si82": [3.52, 10.02, 8.53], "Si83": [10.05, 1.04, 0.24], "Si84": [0.92, 6.4, 0.55], "Si85": [4.72, 7.88, 3.34], "Si86": [3.43, 2.38, 8.95], "Si87": [5.4, 6.75, 0.8], "Si88": [5.9, 2.08, 3.99], "Si89": [7.67, 7.37, 7.05], "Si90": [4.92, 2.91, 6.47], "Si91": [7.75, 1.63, 6.09], "Si92": [7.14, 9.31, 4.81], "Si93": [3.21, 7.25, 9.87], "Si94": [9.61, 6.15, 8.97], "Si95": [9.91, 2.84, 5.18], "Si96": [3.59, 2.8, 2.58], "Si97": [9.41, 7.81, 1.01], "Si98": [4.15, 9.3, 5.74], "Si99": [8.1, 4.95, 5.23], "Si100": [0.47, 5.53, 5.91], "Si101": [5.34, 4.91, 4.3], "Si102": [8.87, 2.61, 2.54], "Si103": [2.08, 7.7, 7.17], "Si104": [0.91, 1.52, 2.78], "Si105": [9.96, 6.51, 3.39], "Si106": [2.89, 6.87, 4.43], "Si107": [6.92, 9.07, 1.65], "Si108": [1.61, 4.97, 8.63], "Si109": [10.02, 8.13, 5.72], "Si110": [5.72, 8.21, 8.82], "Si111": [1.89, 2.71, 6.55], "P112": [3.01, 10.22, 1.38]}}, "gap_in_hse06_ev": 4.1, "gap_in_r2scan_ev": 3.12, "levels": [{"charges": "+1/0", "above_valence_edge_in_hse06_ev": 0.75, "below_conduction_edge_in_hse06_ev": 3.36, "above_valence_edge_in_r2scan_ev": 0.23}, {"charges": "0/−1", "above_valence_edge_in_hse06_ev": 3.15, "below_conduction_edge_in_hse06_ev": 0.95, "above_valence_edge_in_r2scan_ev": 2.45, "notes_on_hse06": ["Here a carrier lies mainly on the film's atoms beyond the defect's first neighbours at charge −1, in a trap that the film has anyway or that the defect made."]}], "vertical_levels": [{"from_charge": "+1", "to_charge": "0", "above_valence_edge_in_hse06_ev": 1.47, "below_conduction_edge_in_hse06_ev": 2.64}, {"from_charge": "0", "to_charge": "+1", "above_valence_edge_in_hse06_ev": 0.12, "below_conduction_edge_in_hse06_ev": 3.98}], "states_in_hse06": [{"charge": "+1", "unpaired_electrons": 1, "carriers": "on or beside the defect", "lowest_of_the_charges_tried_at_fermi_levels": "below 0.75 eV", "formation_energy_in_r2scan_ev": 3.27, "correction_included_in_hse06_ev": 0.3, "bonds_of_the_added_P": "Si at 2.17, Si at 2.17, Si at 2.17 Å", "atoms_with_most_spin": [{"atom": "P112", "spin": 0.57}, {"atom": "N2", "spin": 0.13, "from_the_added_atom_angstrom": 2.7, "bonds": "Si at 1.76, Si at 1.78, Si at 1.78 Å"}, {"atom": "N49", "spin": 0.12, "from_the_added_atom_angstrom": 2.7, "bonds": "Si at 1.74, Si at 1.76, Si at 1.76 Å"}], "unpaired_electrons_tried_in_either_method": [1], "starts": {"HSE06": 1, "r²SCAN": 10}, "largest_force_ev_per_angstrom": 0.01, "relaxed_positions_of_atoms_that_moved_over_0.15_angstrom": {"N22": [1.89, 7.59, 0.43], "N26": [6.3, 10.7, 1.53], "N51": [3.2, 0.73, 9.32], "Si69": [1.84, 8.47, 1.86], "Si71": [2.77, 0.93, 0.39], "Si76": [4.95, 0.36, 2.08], "Si79": [7.87, 0.45, 2.51], "Si84": [0.83, 6.25, 0.53], "P112": [3.23, 9.93, 1.08]}}, {"charge": "0", "unpaired_electrons": 0, "lowest_of_the_charges_tried_at_fermi_levels": "above 0.75 eV and below 3.15 eV", "formation_energy_in_r2scan_ev": 3.49, "bonds_of_the_added_P": "Si at 2.11, Si at 2.12, Si at 2.13 Å", "unpaired_electrons_tried_in_either_method": [0], "starts": {"HSE06": 1, "r²SCAN": 7}, "largest_force_ev_per_angstrom": 0.01, "relaxed_positions_of_atoms_that_moved_over_0.15_angstrom": {"N2": [4.09, 8.58, 9.29], "N22": [1.88, 7.59, 0.43], "N26": [6.27, 10.7, 1.57], "Si69": [1.87, 8.52, 1.84], "Si71": [2.79, 0.9, 0.45], "Si76": [4.88, 0.36, 2.11], "Si84": [0.82, 6.26, 0.53], "P112": [3.26, 9.93, 1.11]}}, {"charge": "−1", "unpaired_electrons": 1, "carriers": "some trapped elsewhere in the film", "lowest_of_the_charges_tried_at_fermi_levels": "above 3.15 eV", "formation_energy_in_r2scan_ev": 5.94, "correction_included_in_hse06_ev": 0.11, "bonds_of_the_added_P": "Si at 2.11, Si at 2.11, Si at 2.13 Å", "atoms_with_most_spin": [{"atom": "Si75", "spin": 0.56, "from_the_added_atom_angstrom": 5.7, "bonds": "N at 1.76, N at 1.77, N at 1.78 Å"}, {"atom": "N29", "spin": 0.1, "from_the_added_atom_angstrom": 5.7, "bonds": "Si at 1.69, Si at 1.77, Si at 1.78 Å"}], "other_minima": [{"uncorrected_energy_over_this_in_hse06_ev": 0.71, "unpaired_electrons": 1, "carriers": "on or beside the defect"}, {"uncorrected_energy_over_this_in_hse06_ev": 1.21, "unpaired_electrons": 1}], "unpaired_electrons_tried_in_either_method": [1], "starts": {"HSE06": 4, "r²SCAN": 13}, "largest_force_ev_per_angstrom": 0.013, "relaxed_positions_of_atoms_that_moved_over_0.15_angstrom": {"N5": [2.85, 4.29, 2.02], "N22": [1.92, 7.6, 0.43], "N29": [10.27, 2.59, 3.41], "N35": [1.87, 5.68, 4.7], "N51": [3.18, 0.75, 9.37], "Si69": [1.86, 8.49, 1.87], "Si71": [2.74, 0.92, 0.47], "Si75": [1.6, 4.82, 3.16], "Si76": [4.83, 0.35, 2.11], "Si106": [2.98, 6.9, 4.58], "P112": [3.19, 9.94, 1.11]}}], "notes_on_the_results": {"warnings": ["In Si₃N₄, in both HSE06 and r²SCAN, a longer search lowered a few sites of defects in place of N by 2 eV or more, as the network rebonded about them, so these formation energies are the least settled."]}}